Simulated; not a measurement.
{"formula": "BaCa4Au5", "space_group": "P4/mmm", "property": "plasma frequency and Fermi velocity", "method": {"name": "r²SCAN", "program": "The DFT code and BoltzTraP2 26.3.1", "known_error": "In our tests on 28 metals, its plasma frequencies missed the measured ones by 13% in the median and were mostly too high, most of all in the magnets Fe and FeSn, at 1.7 and 2.6 times the measured."}, "notes": ["BoltzTraP2 interpolated the bands from 3672 irreducible k-points. The sums over the Fermi surface are at 300 K, without spin–orbit coupling. The plasma frequency is Drude's, unscreened. All electrons are taken to have one mean free path λ, which isn't calculated. Correlations that make electrons heavier are left out."], "values": {"plasma_frequency_eV": 5.08, "rms_fermi_velocity_1e5_m_per_s": 6.24, "resistivity_times_mean_free_path_1e-16_ohm_m2": 13.2, "lowest_plasma_frequency_eV": 4.4, "highest_plasma_frequency_eV": 5.39, "resistivity_times_mean_free_path_along_best_axis_1e-16_ohm_m2": 11.7, "resistivity_times_mean_free_path_along_worst_axis_1e-16_ohm_m2": 18.1}, "structure": {"cell": {"a": 3.696, "c": 18.242}, "sites": [["Ba", "1a", 0, 0, 0], ["Ca", "2g", 0, 0, 0.2119], ["Ca", "2g", 0, 0, 0.4042], ["Au", "1d", 0.5, 0.5, 0.5], ["Au", "2h", 0.5, 0.5, 0.1219], ["Au", "2h", 0.5, 0.5, 0.3072]], "relaxed_in": "r²SCAN", "starting_structure": "a calculated one from the Alexandria database"}, "ground_state": {"method": "r²SCAN", "program": "dft", "energy_above_hull_meV_per_atom": 48, "magnetic_order": "none"}, "notes_on_the_results": {"notes": ["The plasma frequency is 5.39 eV in the ab plane and 4.40 along c, with a root mean square of 5.08. On their own k-mesh, these sums have 0.63 states per eV and atom at the Fermi level.", "The resistivity times λ is 11.7 × 10⁻¹⁶ Ω m² in the ab plane and 18.1 along c, with a harmonic mean of 13.2."]}, "run_times": {"this_property": ["r²SCAN single point with band energies (10 atoms, 256 k-points, bands at 45 k-points): 27 s on 4 vCPUs (AMD EPYC).", "r²SCAN single point with band energies, 14 runs (10 atoms, 256 k-points): from 15 s (bands at 108 k-points) to 36 s (bands at 918 k-points) on 16 vCPUs (AMD EPYC), summing to 5.5 min.", "BoltzTraP2, band interpolation and Boltzmann transport, 5 runs (10 atoms, 9 bands): from 10 s (240 irreducible k-points) to 25 s (1,368 irreducible k-points) on 4 vCPUs (AMD EPYC), summing to 79 s.", "BoltzTraP2, band interpolation and Boltzmann transport (10 atoms, 9 bands, 3,672 irreducible k-points): 74 s on 32 vCPUs (Intel Xeon).", "Together these used 2.2 vCPU-hours."]}}